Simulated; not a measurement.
{"formula": "Nb3V5Ir4B8", "space_group": "Pm", "property": "Bader charges", "method": {"name": "r²SCAN, with Bader's analysis of the density", "program": "our DFT code", "known_error": "In our tests on over 100 crystals, our DFT code's and VASP's mean charges of an element differed by 0.01 e in the median, and by about 0.3 e at most, in perchlorates, where our DFT code's match a calculation with all the electrons."}, "notes": ["Sites are numbered by element in the order of the structure's list, and are given only where an element's atoms differ by 0.05 e or more.", "A Bader charge is not an oxidation state: in a salt it's usually smaller, and in an alloy it also counts how the atoms share the space.", "Our own script averages the atoms' charges, and gives any maximum of the density on a bond between two like atoms of a non-metal or metalloid to those atoms.", "Electrons between the atoms, as in an electride, count as an atom's unless the density has a maximum there.", "The values leave out spin–orbit coupling."], "values": {"mean_charges_e": {"Nb": 1.38, "V": 1.22, "Ir": -1.09, "B": -0.74}, "charges_of_unlike_sites_e": {"V1": 1.21, "V2": 1.24, "V3": 1.22, "V4": 1.2, "V5": 1.25, "Ir1": -1.08, "Ir2": -1.06, "Ir3": -1.13, "Ir4": -1.1, "B1": -0.66, "B2": -0.74, "B3": -0.83, "B4": -0.7, "B5": -0.64, "B6": -0.81, "B7": -0.8, "B8": -0.71}, "mean_basin_volumes_Å3": {"Nb": 11.7, "V": 8.8, "Ir": 17.6, "B": 8.4}}, "structure": {"cell": {"a": 7.259, "b": 3.204, "c": 9.316, "beta": 90.14}, "sites": [["Nb", "1a", 0, 0, 0], ["Nb", "1a", 0.3541, 0, 0.2592], ["Nb", "1b", 0.4996, 0.5, 0.7569], ["V", "1a", 0.6082, 0, 0.9946], ["V", "1a", 0.7494, 0, 0.2694], ["V", "1b", 0.1042, 0.5, 0.7637], ["V", "1b", 0.2437, 0.5, 0.494], ["V", "1b", 0.8592, 0.5, 0.4989], ["Ir", "1a", 0.5484, 0, 0.5208], ["Ir", "1a", 0.8101, 0, 0.7333], ["Ir", "1b", 0.0423, 0.5, 0.2401], ["Ir", "1b", 0.3108, 0.5, 0.021], ["B", "1a", 0.0473, 0, 0.3992], ["B", "1a", 0.0565, 0, 0.5894], ["B", "1a", 0.2854, 0, 0.6649], ["B", "1a", 0.2937, 0, 0.8596], ["B", "1b", 0.5628, 0.5, 0.3647], ["B", "1b", 0.5671, 0.5, 0.1692], ["B", "1b", 0.7889, 0.5, 0.0924], ["B", "1b", 0.7963, 0.5, 0.8951]], "relaxed_in": "r²SCAN", "starting_structure": "a calculated one from the Alexandria database"}, "ground_state": {"method": "r²SCAN", "program": "our DFT code", "energy_above_hull_meV_per_atom": 81, "magnetic_order": "none"}, "run_times": {"this_property": ["Our DFT code, r²SCAN single point with Bader charges (20 atoms, 400 k-points): 50 s on 16 vCPUs (Intel Xeon)."]}}